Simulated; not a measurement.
{"formula": "ZnGaF5", "space_group": "Immm", "property": "spin–orbit splittings at the band edges", "method": {"name": "r²SCAN with spin–orbit coupling", "program": "dft", "known_error": "In our tests on 11 semiconductors with no atom heavier than tellurium, r²SCAN's split-off energies were typically 5% under the measured ones (in Carrier and Wei, arXiv:cond-mat/0403409), while its gaps are usually too narrow, and its spin splittings have had only one test against measurement (Sakano et al., arXiv:1205.3005)."}, "notes": ["The bands, and so the gap, were made self-consistent with spin–orbit coupling, with no atom moved.", "The crystal has an inversion, which with time reversal keeps every level twofold, so no band's spins are split.", "Coordinates of k are in the reciprocal axes of the conventional cell.", "The remaining notes are on the crystal's structure and ground state.", "The gap of a halide in r²SCAN is typically 25 to 35% too narrow, by our tests."], "values": {"r²SCAN_gap_without_the_coupling_eV": 4.86, "r²SCAN_gap_with_the_coupling_eV": 4.85, "valence_top_at": "zone-boundary point k = (0.5, 0.5, 0)", "conduction_bottom_at": "Γ", "valence_spin_splitting_meV": 0, "valence_spin_splitting_coefficient_α_eV_Å": 0, "conduction_spin_splitting_meV": 0, "conduction_spin_splitting_coefficient_α_eV_Å": 0}, "structure": {"cell": {"a": 3.691, "b": 6.256, "c": 7.526}, "sites": [["Zn", "2a", 0, 0, 0], ["Ga", "2c", 0.5, 0.5, 0], ["F", "2d", 0.5, 0, 0.5], ["F", "4h", 0, 0.3013, 0.5], ["F", "4i", 0, 0, 0.2497]], "relaxed_in": "r²SCAN", "starting_structure": "a calculated one from the Alexandria database"}, "ground_state": {"method": "r²SCAN", "program": "dft", "energy_above_hull_meV_per_atom": 60, "magnetic_order": "none"}, "notes_on_the_results": {"notes": ["Without the coupling, neither edge is a threefold level that lies clear of the other bands, so no split-off energy is given."]}, "run_times": {"this_property": ["r²SCAN+SOC single point with band energies (7 atoms, 96 k-points, with a search for the band edges over many further k-points): 5 s on 16 vCPUs (AMD EPYC)."]}}